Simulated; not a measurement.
{"formula": "Sc3P2", "space_group": "Pnma", "property": "phonon-limited electrical resistivity", "method": {"name": "Harmonic phonons and their coupling to the electrons by linear response in r²SCAN, without spin–orbit coupling, and then the Boltzmann equation, whose result our own script scales to the converged plasma energy", "program": "dft", "known_error": "In our tests it gave 0.35 to 1.6 times the measured resistivities of 37 compounds, and typically 0.85 times."}, "notes": ["The mesh of phonons stands for a supercell 11 Å wide. The electrons' smearing of 0.4 eV, with which the phonons were calculated, can hide a weak charge-density wave. For the sums over the Fermi surface, the phonons and their coupling were interpolated onto a much denser mesh.", "The resistivity that is given without an axis is the inverse of the conductivity's mean over directions, the mean free path is a mean too, and the plasma energy a root mean square.", "In our tests on 20 superconductors, λ in r²SCAN was typically 1.5 times the value inferred from experiment."], "values": {"resistivity_300K_microohm_cm": 67, "resistivity_by_axis_300K_microohm_cm": {"a": 120, "b": 34, "c": 130}, "resistivity_rise_300K_percent_per_K": 0.39, "resistivity_77K_microohm_cm": 6.9, "resistivity_of_8nm_wire_along_best_of_three_axes_300K_microohm_cm": 48, "current_weighted_mean_free_path_300K_nm": 5.1, "drude_lifetime_300K_fs": 19, "electronic_thermal_conductivity_by_wiedemann_franz_300K_W_per_m_K": 11, "plasma_energy_eV": 2.0, "plasma_energy_by_axis_eV": {"a": 1.4, "b": 2.8, "c": 1.4}, "root_mean_square_fermi_speed_1e6_m_per_s": 0.24, "states_of_both_spins_at_fermi_level_per_eV_per_atom": 0.5, "electron_phonon_coupling_lambda": 0.22, "transport_electron_phonon_coupling": 0.23, "phonon_energy_below_which_half_of_the_transport_coupling_lies_meV": 24, "phonon_energy_below_which_half_of_the_resistivity_at_77K_lies_meV": 20}, "structure": {"cell": {"a": 6.948, "b": 3.773, "c": 14.422}, "sites": [["Sc", "4c", 0.0082, 0.25, 0.1033], ["Sc", "4c", 0.1625, 0.25, 0.723], ["Sc", "4c", 0.3645, 0.25, 0.9316], ["P", "4c", 0.1273, 0.25, 0.2941], ["P", "4c", 0.2557, 0.25, 0.5421]], "relaxed_in": "r²SCAN", "starting_structure": "a calculated one from the Materials Project"}, "ground_state": {"method": "r²SCAN", "program": "dft", "energy_above_hull_meV_per_atom": 0, "magnetic_order": "none"}, "notes_on_the_results": {"notes": ["In μΩ cm, the resistivity is 1207 times the transport coupling, λ_tr, over the square of the plasma energy in eV, times 0.92 for how fully 300 K excites the phonons, and times 0.99 for the rest: the current favours the states that scatter least, and the bands change within kT of the Fermi level. The rise with temperature and the value at 77 K are by Ziman's formula, which at 77 K lay 10 to 80% above the full Boltzmann equation in our tests.", "The wire is a square one along b, the best of three directions at right angles, whose walls scatter every electron diffusely. Wires in other directions may differ: in our two tests on cubic metals, they gave up to 7% more in NiAl, and about twice as much in ReO₃.", "The mean free path isn't scaled to the converged plasma energy, and its convergence with the mesh for the Fermi surface wasn't checked. With an eighth of the points on the mesh for the Fermi surface, the resistivity comes out within 1%, and the wire's differs by 1%. The full mesh's density of states is within 3% of the converged one. The phonons' own mesh wasn't refined. At q = (0, 0, 0.5), q = (0, 0.5, 0), q = (0, 0.5, 0.5), q = (0.5, 0, 0.5), q = (0.5, 0.5, 0) and q = (0.5, 0.5, 0.5) in the reciprocal axes of the cell that is given, where a distortion would double the primitive cell, the phonons are merely interpolated, so an instability there could be missed."]}, "run_times": {"this_property": ["r²SCAN single point (20 atoms, 24 k-points): 18 s on 4 vCPUs (Intel Xeon).", "r²SCAN single point (20 atoms, 252 k-points): 16 s on 16 vCPUs (Intel Xeon).", "r²SCAN relaxation (20 atoms, 112 k-points, 3 steps): 17 s on 16 vCPUs (Intel Xeon).", "r²SCAN DFPT electron–phonon coupling with its ground state, Boltzmann resistivity and Eliashberg equations (20 atoms, 162 k-points, 6-point q-mesh, 3,072-point fine k- and q-mesh): 2.0 h on 60 vCPUs (Intel Xeon).", "Together these used 119 vCPU-hours."]}}